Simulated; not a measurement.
{"formula": "PbS", "space_group": "Fm-3m", "property": "the electronic permittivity and Born charges in a chosen functional, on the same structure", "method": {"name": "the electrons' response, starting from the crystal as relaxed in r²SCAN+rVV10", "program": "our DFT code", "settings": {"functional": "hse06"}, "run_in": "HSE06", "as_run": ["Our DFT code calculated the response to a field by perturbation theory in HSE06, on the structure from r²SCAN+rVV10."], "by_quantity": ["birefringence: HSE06, on the structure from r²SCAN+rVV10, of the electrons alone, at long wavelengths; in size", "electronic permittivity: HSE06, on the structure from r²SCAN+rVV10", "refractive index: HSE06, on the structure from r²SCAN+rVV10, of the electrons alone, at long wavelengths"], "in_general": "Perturbation theory in the chosen functional, with no U, gives the electrons' response to a uniform field, with local fields and exchange and correlation. The structure and magnetic order stay the ground state's, so a difference between functionals is the electrons' alone. Against about 20 crystals' measurements, the mean permittivity in PBEsol was typically 10% high, in r²SCAN 4% high and in HSE06 2% off, more at narrow gaps. Our DFT code, or in a repeat VASP, gives the permittivity and the Born charges, and our own scripts impose the crystal's symmetry and the charges' sum rule, and take square roots for the indices."}, "notes": ["Our DFT code calculated the response to a field by perturbation theory in HSE06, on the structure from r²SCAN+rVV10."], "values": {"electronic_permittivity_in_HSE06": 13.35, "refractive_index_in_HSE06": 3.654, "birefringence_in_HSE06": 0}, "structure": {"cell": {"a": 5.941}, "sites": [["Pb", "4a", 0, 0, 0], ["S", "4b", 0.5, 0.5, 0.5]], "relaxed_in": "r²SCAN+rVV10", "starting_structure": "a measured one from the Crystallography Open Database"}, "notes_on_the_results": {"notes": ["Electronic permittivity ε∞, with the ions held: 13.35. Well below the gap and above the vibrations, the mean gives a refractive index of 3.654.", "Born charges in e, as means over directions: Pb +4.44, S −4.44."]}, "run_times": {"this_calculation": ["Our DFT code, HSE06 single point (2 atoms, 5×5×5 k-mesh): 3 s on 16 vCPUs (Intel Xeon).", "Our DFT code, HSE06 DFPT permittivity and Born charges with their ground state (2 atoms, 5×5×5 k-mesh, 8×8×8 non-uniform k-mesh for the field's response in a reduced basis, 3×3×3 k-mesh for the exact exchange in that response): 1.7 min on 16 vCPUs (Intel Xeon).", "Together these used 28 vCPU-minutes."]}}